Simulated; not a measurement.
{"formula": "TiCl2F", "space_group": "Immm", "property": "one free layer's structure and bands, and the energy to peel it off the crystal", "method": {"name": "r²SCAN+U+rVV10 (U = 1.4 eV on Ti), with HSE06 for the gap that is marked so", "program": "dft", "known_error": "Layers with moments or a Hubbard U are all but untested against measurement, and in our tests of r²SCAN+rVV10 on others its exfoliation energies lay within the wide scatter of measurements for three crystals and 35% under the one measurement for a fourth, the gaps of 11 monolayers were on average a fifth narrower than tunnelling spectra give on a substrate (which itself narrows them), and the ionisation energies of three dichalcogenides were within 0.15 eV of the usual values on a substrate, so that with the narrow gaps their affinities came out 0.4 to 0.6 eV too large, while wide-gap BN's ionisation energy was 1.5 eV too small. Those tests were all without HSE06."}, "notes": ["The gap is called direct or indirect in the zone of the layer's magnetic cell.", "Here k is in the reciprocal vectors of the layer's cell.", "The layer's gap and levels depend on the Hubbard U, and on the program: in our tests on three such layers, two programs' gaps differed by 0.03 to 0.5 eV.", "The layer's values leave out spin–orbit coupling.", "The free layer keeps the order of spins that it has within the crystal, and no other was tried.", "The shortest contact between the crystal's layers is Cl–Cl.", "The layer was relaxed with about 14 Å of vacuum between its images, keeping its symmetry, and wasn't tested for distortions or unstable vibrations. Its cell is converged to about 0.3% by its stress, with any steps made between relaxations in fixed cells.", "The space group and the ground state are the bulk crystal's, as are the sizes of the errors in the later notes, though their warnings about the method hold for the layer too.", "The remaining notes are on the crystal's structure and ground state.", "In our tests on five chlorides and bromides, the gap in r²SCAN with a U was up to 1.5 eV too narrow. We have tested no fluoride, whose gap may be several eV too narrow.", "r²SCAN+U+rVV10 can choose the wrong magnetic order, or give one to a crystal that really has none.", "A U can give moments to a compound with one d electron that really has none, as it does the metal SrVO₃, and VO₂, whose ions really pair."], "caution": "Some of these results are doubtful; see the notes after them.", "structure": {"free_layer": {"layer_group_in_its_standard_setting": "pmmm", "cell": {"a": 5.239, "b": 5.239, "gamma": 96.03}, "columns": ["element", "x", "y", "height_Å", "moment_within_its_sphere_μB"], "atoms": [["Ti", 0.0, 0.0, 0.0, 0.67], ["Ti", 0.5, 0.5, 0.0, -0.67], ["Cl", 0.25, 0.25, -1.694, 0.0], ["Cl", 0.75, 0.75, -1.694, 0.0], ["Cl", 0.25, 0.25, 1.694, 0.0], ["Cl", 0.75, 0.75, 1.694, 0.0], ["F", 0.25, 0.75, 0.0, 0.0], ["F", 0.75, 0.25, 0.0, 0.0]], "relaxed_in": "r²SCAN+U+rVV10 (U = 1.4 eV on Ti)"}, "bulk_crystal": {"cell": {"a": 3.526, "b": 3.894, "c": 11.808}, "sites": [["Ti", "2a", 0, 0, 0], ["Cl", "4j", 0.5, 0, 0.1425], ["F", "2d", 0.5, 0, 0.5]], "relaxed_in": "r²SCAN+U+rVV10 (U = 1.4 eV on Ti)", "starting_structure": "a calculated one, made by putting other elements into a structure from the Materials Project or the Crystallography Open Database and relaxing it with the learned potential PET-OMat"}}, "values": {"exfoliation_energy_meV_per_Å2": 12.6, "exfoliation_energy_meV_per_atom": 43, "layer_band_gap_eV": 1.74, "layer_gap_is_direct": false, "layer_least_direct_gap_eV": 1.96, "layer_valence_top_at": "k = (0.5, 0)", "layer_conduction_bottom_at": "k = (0.5, −0.5)", "layer_band_gap_hse06_eV": 2.69, "layer_ionisation_energy_eV": 6.79, "layer_electron_affinity_eV": 5.04, "layer_magnetic_order": "antiferromagnetic", "layer_thickness_between_outermost_nuclei_Å": 3.39, "layer_strain_when_freed_percent": {"least": -0.6, "greatest": 0.0}, "layer_spacing_in_the_crystal_Å": 5.9, "shortest_contact_between_layers_Å": 3.65}, "ground_state": {"method": "r²SCAN+U+rVV10", "program": "dft", "energy_above_hull_meV_per_atom": 0, "magnetic_order": "antiferromagnetic"}, "notes_on_the_results": {"notes": ["Where the edges lie is less sure than the gap, since other valleys may come close.", "In HSE06, by the DFT code, at the same positions and without spin–orbit coupling, the layer's gap is 2.69 eV. The crystal's gap in HSE06 is 2.64 eV.", "The cell given is the layer's magnetic one, with 2 times the area of its chemical cell.", "Its electrons with a Hubbard U keep the orbitals that they fill in the crystal."]}, "run_times": {"this_property": ["r²SCAN+U+rVV10 single point, 3 runs (8 atoms, spin-polarised): from 17 s (5×5×5 k-mesh) to 30 s (25 k-points, cell with vacuum) on 4 vCPUs (Intel Xeon), summing to 68 s.", "r²SCAN+U+rVV10 single point, 2 runs (8 atoms, 5×5×5 k-mesh, spin-polarised): 4 to 7 s each on 16 vCPUs.", "r²SCAN+U+rVV10 relaxation in a fixed cell, 4 runs (8 atoms, 25 k-points, spin-polarised, cell with vacuum, 3 steps): 7 to 18 s each on 16 vCPUs, summing to 43 s.", "r²SCAN+U+rVV10 single point with band energies, 2 runs (8 atoms, 25 k-points, spin-polarised, cell with vacuum): 10 s (bands at 39 k-points) and 19 s (bands at 56 k-points) on 16 vCPUs (AMD EPYC).", "r²SCAN+U+rVV10 single point with band energies (8 atoms, 25 k-points, bands at 8 k-points, spin-polarised, cell with vacuum): 68 s on 4 vCPUs (Intel Xeon).", "HSE06 single point with band energies, 2 runs (8 atoms, spin-polarised): 11 s (16 k-points, bands at 5 k-points, cell with vacuum) and 11 s (48 k-points, bands at 2 k-points) on 16 vCPUs (AMD EPYC).", "Together these used 37 vCPU-minutes."]}}